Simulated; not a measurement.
{"formula": "CaLaAgFeO6", "space_group": "P1", "property": "Bader charges", "method": {"name": "r²SCAN+U (U = 2.5 eV on Fe), with Bader's analysis of the density", "program": "our DFT code", "known_error": "In our tests on over 100 crystals, our DFT code's and VASP's mean charges of an element differed by 0.01 e in the median, and by about 0.3 e at most, in perchlorates, where our DFT code's match a calculation with all the electrons."}, "notes": ["Sites are numbered by element in the order of the structure's list, and are given only where an element's atoms differ by 0.05 e or more.", "A Bader charge is not an oxidation state: in a salt it's usually smaller, and in an alloy it also counts how the atoms share the space.", "Our own script averages the atoms' charges, and gives any maximum of the density on a bond between two like atoms of a non-metal or metalloid to those atoms.", "The remaining notes are on the crystal's structure and ground state.", "In our tests on oxides, the gap in r²SCAN with a U missed measured ones by 0.5 eV on average, and was about as often too wide as too narrow.", "r²SCAN+U can choose the wrong magnetic order, or give one to a crystal that really has none."], "values": {"mean_charges_e": {"Ag": 1.16, "Ca": 1.62, "La": 2.18, "Fe": 1.95, "O": -1.15}, "charges_of_unlike_sites_e": {"O1": -1.14, "O2": -1.18, "O3": -1.18, "O4": -1.13, "O5": -1.13, "O6": -1.13, "O7": -1.13, "O8": -1.13, "O9": -1.14, "O10": -1.19, "O11": -1.18, "O12": -1.13}, "mean_basin_volumes_Å3": {"Ag": 13.2, "Ca": 11.7, "La": 17.6, "Fe": 6.8, "O": 12.5}}, "structure": {"cell": {"a": 5.62, "b": 5.849, "c": 7.617, "alpha": 89.38, "beta": 89.75, "gamma": 84.58}, "sites": [["Ag", "1a", 0, 0, 0], ["Ag", "1a", 0.4977, 0.4968, 0.4977], ["Ca", "1a", -0.0001, 0.4351, 0.7455], ["Ca", "1a", 0.4824, 0.0615, 0.2452], ["La", "1a", 0.5152, 0.9401, 0.7489], ["La", "1a", 0.9996, 0.5528, 0.2451], ["Fe", "1a", 0.0013, 0.9976, 0.4976], ["Fe", "1a", 0.4992, 0.4911, 0.995], ["O", "1a", 0.0936, 0.0411, 0.7457], ["O", "1a", 0.159, 0.2483, 0.4442], ["O", "1a", 0.2375, 0.3345, 0.0345], ["O", "1a", 0.3096, 0.8008, 0.0491], ["O", "1a", 0.3129, 0.8077, 0.4487], ["O", "1a", 0.3936, 0.5335, 0.75], ["O", "1a", 0.5916, 0.4549, 0.2437], ["O", "1a", 0.6844, 0.1873, 0.9564], ["O", "1a", 0.6967, 0.1942, 0.5465], ["O", "1a", 0.762, 0.6459, 0.9516], ["O", "1a", 0.8534, 0.739, 0.5515], ["O", "1a", 0.8944, 0.9585, 0.2517]], "relaxed_in": "r²SCAN+U (U = 2.5 eV on Fe)", "starting_structure": "a calculated one from the Alexandria database"}, "ground_state": {"method": "r²SCAN+U", "program": "our DFT code", "energy_above_hull_meV_per_atom": 77, "magnetic_order": "antiferromagnetic"}, "run_times": {"this_property": ["Our DFT code, r²SCAN+U single point with Bader charges (40 atoms, 210 k-points, spin-polarised): 5.6 min on 32 vCPUs (AMD EPYC)."]}}